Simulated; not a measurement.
{"formula": "PbBiBr5", "space_group": "P2_1/m", "property": "Bader charges", "method": {"name": "r²SCAN+rVV10, with Bader's analysis of the density", "program": "our DFT code", "known_error": "In our tests on over 100 crystals, our DFT code's and VASP's mean charges of an element differed by 0.01 e in the median, and by about 0.3 e at most, in perchlorates, where our DFT code's match a calculation with all the electrons."}, "notes": ["Sites are numbered by element in the order of the structure's list, and are given only where an element's atoms differ by 0.05 e or more.", "A Bader charge is not an oxidation state: in a salt it's usually smaller, and in an alloy it also counts how the atoms share the space.", "Our own script averages the atoms' charges, and gives any maximum of the density on a bond between two like atoms of a non-metal or metalloid to those atoms.", "The values leave out spin–orbit coupling.", "The remaining notes are on the crystal's structure and ground state.", "Without spin–orbit coupling, the gap in r²SCAN+rVV10 of a compound of Pb, Bi or Po can be far wider than the real one, as it is in PbTe and Bi₂Te₃.", "With spin–orbit coupling a gap in r²SCAN+rVV10 is usually too narrow, so it needn't be nearer the real one than the gap without."], "values": {"mean_charges_e": {"Pb": 1.2, "Bi": 1.51, "Br": -0.54}, "charges_of_unlike_sites_e": {"Br1": -0.57, "Br2": -0.52, "Br3": -0.52, "Br4": -0.54, "Br5": -0.56}, "mean_basin_volumes_Å3": {"Pb": 24.5, "Bi": 21.9, "Br": 35.3}}, "structure": {"cell": {"a": 7.855, "b": 4.276, "c": 13.462, "beta": 89.2}, "sites": [["Pb", "2e", 0.0672, 0.25, 0.1458], ["Bi", "2e", 0.5835, 0.25, 0.6534], ["Br", "2e", 0.168, 0.25, 0.9302], ["Br", "2e", 0.3054, 0.25, 0.4874], ["Br", "2e", 0.6471, 0.25, 0.2853], ["Br", "2e", 0.638, 0.25, 0.8666], ["Br", "2e", 0.9477, 0.25, 0.6722]], "relaxed_in": "r²SCAN+rVV10", "starting_structure": "a calculated one from the Alexandria database"}, "ground_state": {"method": "r²SCAN+rVV10", "program": "our DFT code", "energy_above_hull_meV_per_atom": 37, "magnetic_order": "none"}, "run_times": {"this_property": ["Our DFT code, r²SCAN+rVV10 single point with Bader charges (14 atoms, 100 k-points): 21 s on 16 vCPUs (Intel Xeon)."]}}